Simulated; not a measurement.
{"formula": "Cs2S2", "space_group": "P4_12_12", "property": "refractive index and optical absorption", "method": {"name": "r²SCAN+rVV10 by independent particles, moved to HSE06's gap, without excitons, local fields, phonons or spin–orbit coupling", "program": "dft", "known_error": "In our tests on 54 crystals with direct gaps over 1.2 eV, it missed the refractive index measured below the gap by 3% on average, while Abbe numbers were about a quarter too high, and absorption near the edge was often only half the measured."}, "notes": ["The onsets share the error of HSE06's gap. In our tests on 150 semiconductors to which it gave 1 to 4 eV, HSE06 missed the measured gap by 0.3 eV on average, and was up to about 1 eV too narrow in ionic ones.", "Coordinates of k are in the reciprocal axes of the conventional cell.", "The remaining notes are on the crystal's structure and ground state.", "The gap in r²SCAN+rVV10 is typically 20 to 30% too narrow, by our tests."], "values": {"refractive_index_at_long_wavelengths": 1.81, "electronic_permittivity": 3.26, "refractive_index_at_589_nm": 1.86, "refractive_index_at_589_nm_by_polarisation": {"across c": 1.87, "along c": 1.85}, "birefringence_at_long_wavelengths": 0.013, "birefringence_at_589_nm": 0.016, "abbe_number": 18, "onset_of_direct_absorption_at_1_per_μm_eV": 3.3, "onset_above_band_gap_eV": 0.14, "onset_of_direct_absorption_at_10_per_μm_eV": 4.17, "direct_absorption_at_589_nm_per_μm": 0, "efficiency_of_an_ideal_solar_cell_0.5_μm_thick_by_direct_absorption_percent": 2.3}, "structure": {"cell": {"a": 6.277, "c": 16.691}, "sites": [["Cs", "8b", 0.0113, 0.3102, 0.1245], ["S", "8b", 0.0071, 0.1891, 0.7144]], "relaxed_in": "r²SCAN+rVV10", "starting_structure": "a calculated one from the Alexandria database"}, "ground_state": {"method": "r²SCAN+rVV10", "program": "dft", "energy_above_hull_meV_per_atom": 12, "magnetic_order": "none"}, "notes_on_the_results": {"notes": ["Every transition is moved up by 0.79 eV, which makes the least direct gap 3.21 eV, as in HSE06. The band gap in HSE06 is 3.16 eV, and without phonons nothing is absorbed between the two.", "The transition across r²SCAN+rVV10's least direct gap, at a point near k = (0.14, 0, 0), is weak: its Kane energy 2|p|²/m is 0.02 eV, as a mean over polarisations (0.02 across c and 0.00 along c). The first transition at that point whose mean Kane energy is 1 eV or more lies 2.65 eV higher.", "The polarisations' onsets lie close together: their spread, from where one reaches 1 per μm to where all do, is 0.07 eV.", "Up to 10 eV, the mean ε₂, smoothed by 0.1 eV, has peaks of 1.4 at 4.5 eV and 7.6 at 7.5 eV.", "Sunlight (AM1.5G) offers 1.2 mA/cm² above the band gap of 3.16 eV, of which a film 500 nm thick on a mirror, with no reflection at its front, absorbs 0.9 by direct transitions. With only the radiative loss of a perfect absorber with that gap, a film's efficiency would be 2.3%.", "The remaining notes are on the crystal's structure and ground state.", "The crystal lies 12 meV per atom above another structure of this formula, one built by analogy with a form of CsTe, in space group Pbam."]}, "run_times": {"this_property": ["HSE06 single point with band energies (16 atoms, 16 k-points, bands at 5 k-points): 43 s on 32 vCPUs (Intel Xeon).", "r²SCAN+rVV10 single point with independent-particle optics (16 atoms, 32 k-points, 16-point k-mesh for the optics, 169 bands, k·p interpolation between the k-points): 82 s on 4 vCPUs (Intel Xeon).", "r²SCAN+rVV10 single point with independent-particle optics (16 atoms, 32 k-points, 1 k-point for the optics, 36 empty bands): 67 s on 4 vCPUs (Intel Xeon).", "Together these used 33 vCPU-minutes."]}}